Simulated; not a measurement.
{"material": "amorphous Be₀.₈Ca₀.₂O₁ on 4H-SiC", "family": "amorphous insulators on GaN and silicon carbide", "design": {"channel": "4H-SiC", "host": "Be", "guest": "Ca", "share": 0.2, "nitrogen": 0}, "what": "one periodic stack of amorphous Be₀.₈Ca₀.₂O₁ and 4H-SiC(0001), with two interfaces", "formula": "Be52Ca13C120H24O77Si120", "method": "Quenched from the melt with the learned potential PET-MAD, and partly relaxed in r²SCAN with the channel's inner planes held. The barriers use this stack's line-up, HSE06 edges for the channel, and dielectric-dependent PBE0 edges for the vibrating glass. The channel is two mirrored halves, whose backs are capped with hydrogen and face each other across a gap.", "check_against_measurements": {"summary": "Barriers for holes were compared with 18 photoemission values from three groups, mostly of simple oxides on GaN. A change of insulator within one group's values was 0.63 eV off, against 1.03 eV for predicting no change, but among the metal oxides alone it was hardly better than predicting no change. Barriers for electrons failed the same check (1.6 eV off, no better than no change), and oxynitrides, the interface's own dipole and the other properties are unchecked.", "properties": {"barrier for holes": {"bar": "missed, with an error in a change of 0.63 eV, where 0.5 was allowed and predicting no change gives 1.03", "least_change_taken_as_resolved": "0.65 eV"}}, "failed": {"barrier for electrons": "an error in a change of 1.63 eV, against a bar of 0.50 and 1.60 for predicting no change"}}, "known_limit": "Against 12 measured cases on GaN and SiC, ten of this method's conduction edges were within about 0.8 eV, as often high as low. MgO's was about 3 eV too low, and that of an oxide of Al and Ti 1.5 eV too high. So a change in the barrier for electrons between insulators was no better than predicting none.", "caveats": ["By our own rule, a cell is partly crystallised if its cations' strongest Bragg peak is over half a perfect crystal's. Glassy ones have 0.15 to 0.4 of it, and some lie between.", "The hybrid's gaps of these glasses can miss those of real films by about 2 eV either way. Silica's is 9.9 eV against a measured 8.9 (Afanas'ev and Stesmans, 2000), and MgO's barriers on GaN are 2.3 eV for holes and 0.1 for electrons, against a measured 1.2 and 2.8 (Supardan and colleagues, 2019)."], "quench_ps": 14.1, "partly_crystallised": false, "strongest_bragg_peak_of_the_cations": 0.14, "barriers_ev": {"electrons": 1.687, "holes": 2.305}, "r2scan_gap_at_one_k_point_ev": 2.821, "largest_force_left_ev_angstrom": 0.079, "structure_from_learned_potential": {"lattice_angstrom": [[9.228, 5.328, 0.0], [-9.228, 5.328, 0.0], [0.0, 0.0, 45.64]], "sites_fractional": [["Si", 0.0063, 0.5107, 0.6023], ["Si", 0.1714, 0.8401, 0.6022], ["Si", 0.0039, 0.003, 0.6002], ["Si", 0.1693, 0.3326, 0.601], ["Si", 0.3388, 0.6667, 0.5994], ["Si", 0.3354, 0.1676, 0.6008], ["Si", 0.4971, 0.4971, 0.6007], ["Si", 0.6695, 0.8351, 0.5992], ["Si", 0.5108, 0.0048, 0.6002], ["Si", 0.6795, 0.3414, 0.6027], ["Si", 0.8322, 0.667, 0.598], ["Si", 0.8399, 0.1682, 0.6009], ["C", 0.1724, 0.6728, 0.5881], ["C", 0.3396, 0.0033, 0.5877], ["C", 0.1694, 0.1679, 0.5861], ["C", 0.3331, 0.4977, 0.586], ["C", 0.5034, 0.8353, 0.5858], ["C", 0.5057, 0.3343, 0.5886], ["C", 0.6634, 0.6655, 0.5864], ["C", 0.8377, 0.0021, 0.5862], ["C", 0.6753, 0.1732, 0.5873], ["C", 0.8396, 0.5035, 0.5859], ["C", 0.0031, 0.8362, 0.5869], ["C", 0.0044, 0.3391, 0.5888], ["Si", 0.1671, 0.6679, 0.5459], ["Si", 0.3342, 0.0004, 0.5458], ["Si", 0.167, 0.1669, 0.5451], ["Si", 0.333, 0.499, 0.545], ["Si", 0.5004, 0.8337, 0.5449], ["Si", 0.5013, 0.3334, 0.546], ["Si", 0.6653, 0.6661, 0.545], ["Si", 0.8342, 0.0005, 0.5451], ["Si", 0.6684, 0.1683, 0.5457], ["Si", 0.8344, 0.4998, 0.5452], ["Si", 0.001, 0.8342, 0.5454], ["Si", 0.0005, 0.3346, 0.5461], ["C", 0.1667, 0.5, 0.5316], ["C", 0.3333, 0.8333, 0.5316], ["C", 0.1667, 1.0, 0.5316], ["C", 0.3333, 0.3333, 0.5316], ["C", 0.5, 0.6667, 0.5316], ["C", 0.5, 0.1667, 0.5316], ["C", 0.6667, 0.5, 0.5316], ["C", 0.8333, 0.8333, 0.5316], ["C", 0.6667, 1.0, 0.5316], ["C", 0.8333, 0.3333, 0.5316], ["C", 0.0, 0.6667, 0.5316], ["C", 0.0, 0.1667, 0.5316], ["Si", 0.1667, 0.5, 0.4901], ["Si", 0.3333, 0.8333, 0.4901], ["Si", 0.1667, 1.0, 0.4901], ["Si", 0.3333, 0.3333, 0.4901], ["Si", 0.5, 0.6667, 0.4901], ["Si", 0.5, 0.1667, 0.4901], ["Si", 0.6667, 0.5, 0.4901], ["Si", 0.8333, 0.8333, 0.4901], ["Si", 0.6667, 1.0, 0.4901], ["Si", 0.8333, 0.3333, 0.4901], ["Si", 0.0, 0.6667, 0.4901], ["Si", 0.0, 0.1667, 0.4901], ["C", 0.1667, 0.6667, 0.4763], ["C", 0.3333, 0.0, 0.4763], ["C", 0.1667, 0.1667, 0.4763], ["C", 0.3333, 0.5, 0.4763], ["C", 0.5, 0.8333, 0.4763], ["C", 0.5, 0.3333, 0.4763], ["C", 0.6667, 0.6667, 0.4763], ["C", 0.8333, 0.0, 0.4763], ["C", 0.6667, 0.1667, 0.4763], ["C", 0.8333, 0.5, 0.4763], ["C", 0.0, 0.8333, 0.4763], ["C", 0.0, 0.3333, 0.4763], ["Si", 0.1667, 0.6667, 0.4349], ["Si", 0.3333, 0.0, 0.4349], ["Si", 0.1667, 0.1667, 0.4349], ["Si", 0.3333, 0.5, 0.4349], ["Si", 0.5, 0.8333, 0.4349], ["Si", 0.5, 0.3333, 0.4349], ["Si", 0.6667, 0.6667, 0.4349], ["Si", 0.8333, 0.0, 0.4349], ["Si", 0.6667, 0.1667, 0.4349], ["Si", 0.8333, 0.5, 0.4349], ["Si", 0.0, 0.8333, 0.4349], ["Si", 0.0, 0.3333, 0.4349], ["C", 1.0, 0.5, 0.4213], ["C", 0.1667, 0.8333, 0.4213], ["C", 0.0, 0.0, 0.4213], ["C", 0.1667, 0.3333, 0.4213], ["C", 0.3333, 0.6667, 0.4213], ["C", 0.3333, 0.1667, 0.4213], ["C", 0.5, 0.5, 0.4213], ["C", 0.6667, 0.8333, 0.4213], ["C", 0.5, 1.0, 0.4213], ["C", 0.6667, 0.3333, 0.4213], ["C", 0.8333, 0.6667, 0.4213], ["C", 0.8333, 0.1667, 0.4213], ["Si", 1.0, 0.5, 0.3798], ["Si", 0.1667, 0.8333, 0.3798], ["Si", 0.0, 0.0, 0.3798], ["Si", 0.1667, 0.3333, 0.3798], ["Si", 0.3333, 0.6667, 0.3798], ["Si", 0.3333, 0.1667, 0.3798], ["Si", 0.5, 0.5, 0.3798], ["Si", 0.6667, 0.8333, 0.3798], ["Si", 0.5, 1.0, 0.3798], ["Si", 0.6667, 0.3333, 0.3798], ["Si", 0.8333, 0.6667, 0.3798], ["Si", 0.8333, 0.1667, 0.3798], ["C", 0.1667, 0.6667, 0.366], ["C", 0.3333, 0.0, 0.366], ["C", 0.1667, 0.1667, 0.366], ["C", 0.3333, 0.5, 0.366], ["C", 0.5, 0.8333, 0.366], ["C", 0.5, 0.3333, 0.366], ["C", 0.6667, 0.6667, 0.366], ["C", 0.8333, 0.0, 0.366], ["C", 0.6667, 0.1667, 0.366], ["C", 0.8333, 0.5, 0.366], ["C", 0.0, 0.8333, 0.366], ["C", 0.0, 0.3333, 0.366], ["H", 0.1667, 0.6667, 0.3425], ["H", 0.3333, 0.0, 0.3425], ["H", 0.1667, 0.1667, 0.3425], ["H", 0.3333, 0.5, 0.3425], ["H", 0.5, 0.8333, 0.3425], ["H", 0.5, 0.3333, 0.3425], ["H", 0.6667, 0.6667, 0.3425], ["H", 0.8333, 0.0, 0.3425], ["H", 0.6667, 0.1667, 0.3425], ["H", 0.8333, 0.5, 0.3425], ["H", 0.0, 0.8333, 0.3425], ["H", 0.0, 0.3333, 0.3425], ["Si", 0.9962, 0.4978, 0.0004], ["Si", 0.1667, 0.8287, 1.0], ["Si", 0.001, 0.008, 0.0002], ["Si", 0.167, 0.3364, 0.0005], ["Si", 0.3344, 0.6667, 0.0009], ["Si", 0.3271, 0.161, 0.0017], ["Si", 0.5054, 0.4975, 0.9987], ["Si", 0.6689, 0.8375, 0.9977], ["Si", 0.4941, 0.9962, 1.0], ["Si", 0.6659, 0.3322, 0.0011], ["Si", 0.8393, 0.6699, 0.9984], ["Si", 0.8339, 0.1703, 0.0013], ["C", 0.1644, 0.6629, 0.0143], ["C", 0.3306, 0.9965, 0.0145], ["C", 0.1671, 0.17, 0.0147], ["C", 0.3378, 0.5003, 0.0127], ["C", 0.5015, 0.8348, 0.0135], ["C", 0.4975, 0.3289, 0.0136], ["C", 0.6699, 0.6689, 0.0119], ["C", 0.8333, 0.0025, 0.0136], ["C", 0.6634, 0.1639, 0.0133], ["C", 0.8317, 0.5006, 0.0141], ["C", 0.0031, 0.8382, 0.0125], ["C", 0.0002, 0.3352, 0.0148], ["Si", 0.1659, 0.6658, 0.0554], ["Si", 0.3327, 0.9989, 0.0556], ["Si", 0.1666, 0.1672, 0.0557], ["Si", 0.3344, 0.5001, 0.0548], ["Si", 0.5007, 0.8339, 0.0549], ["Si", 0.4996, 0.3329, 0.0552], ["Si", 0.6674, 0.6673, 0.0542], ["Si", 0.8331, 0.0, 0.0551], ["Si", 0.6659, 0.1658, 0.0552], ["Si", 0.8331, 0.5005, 0.0552], ["Si", 0.0005, 0.8342, 0.0546], ["Si", 0.0002, 0.3339, 0.0556], ["C", 0.1667, 0.5, 0.0688], ["C", 0.3333, 0.8333, 0.0688], ["C", 0.1667, 1.0, 0.0688], ["C", 0.3333, 0.3333, 0.0688], ["C", 0.5, 0.6667, 0.0688], ["C", 0.5, 0.1667, 0.0688], ["C", 0.6667, 0.5, 0.0688], ["C", 0.8333, 0.8333, 0.0688], ["C", 0.6667, 1.0, 0.0688], ["C", 0.8333, 0.3333, 0.0688], ["C", 0.0, 0.6667, 0.0688], ["C", 0.0, 0.1667, 0.0688], ["Si", 0.1667, 0.5, 0.1103], ["Si", 0.3333, 0.8333, 0.1103], ["Si", 0.1667, 1.0, 0.1103], ["Si", 0.3333, 0.3333, 0.1103], ["Si", 0.5, 0.6667, 0.1103], ["Si", 0.5, 0.1667, 0.1103], ["Si", 0.6667, 0.5, 0.1103], ["Si", 0.8333, 0.8333, 0.1103], ["Si", 0.6667, 1.0, 0.1103], ["Si", 0.8333, 0.3333, 0.1103], ["Si", 0.0, 0.6667, 0.1103], ["Si", 0.0, 0.1667, 0.1103], ["C", 0.1667, 0.6667, 0.1242], ["C", 0.3333, 0.0, 0.1242], ["C", 0.1667, 0.1667, 0.1242], ["C", 0.3333, 0.5, 0.1242], ["C", 0.5, 0.8333, 0.1242], ["C", 0.5, 0.3333, 0.1242], ["C", 0.6667, 0.6667, 0.1242], ["C", 0.8333, 0.0, 0.1242], ["C", 0.6667, 0.1667, 0.1242], ["C", 0.8333, 0.5, 0.1242], ["C", 0.0, 0.8333, 0.1242], ["C", 0.0, 0.3333, 0.1242], ["Si", 0.1667, 0.6667, 0.1655], ["Si", 0.3333, 0.0, 0.1655], ["Si", 0.1667, 0.1667, 0.1655], ["Si", 0.3333, 0.5, 0.1655], ["Si", 0.5, 0.8333, 0.1655], ["Si", 0.5, 0.3333, 0.1655], ["Si", 0.6667, 0.6667, 0.1655], ["Si", 0.8333, 0.0, 0.1655], ["Si", 0.6667, 0.1667, 0.1655], ["Si", 0.8333, 0.5, 0.1655], ["Si", 0.0, 0.8333, 0.1655], ["Si", 0.0, 0.3333, 0.1655], ["C", 1.0, 0.5, 0.1792], ["C", 0.1667, 0.8333, 0.1792], ["C", 0.0, 0.0, 0.1792], ["C", 0.1667, 0.3333, 0.1792], ["C", 0.3333, 0.6667, 0.1792], ["C", 0.3333, 0.1667, 0.1792], ["C", 0.5, 0.5, 0.1792], ["C", 0.6667, 0.8333, 0.1792], ["C", 0.5, 1.0, 0.1792], ["C", 0.6667, 0.3333, 0.1792], ["C", 0.8333, 0.6667, 0.1792], ["C", 0.8333, 0.1667, 0.1792], ["Si", 1.0, 0.5, 0.2207], ["Si", 0.1667, 0.8333, 0.2207], ["Si", 0.0, 0.0, 0.2207], ["Si", 0.1667, 0.3333, 0.2207], ["Si", 0.3333, 0.6667, 0.2207], ["Si", 0.3333, 0.1667, 0.2207], ["Si", 0.5, 0.5, 0.2207], ["Si", 0.6667, 0.8333, 0.2207], ["Si", 0.5, 1.0, 0.2207], ["Si", 0.6667, 0.3333, 0.2207], ["Si", 0.8333, 0.6667, 0.2207], ["Si", 0.8333, 0.1667, 0.2207], ["C", 0.1667, 0.6667, 0.2345], ["C", 0.3333, 0.0, 0.2345], ["C", 0.1667, 0.1667, 0.2345], ["C", 0.3333, 0.5, 0.2345], ["C", 0.5, 0.8333, 0.2345], ["C", 0.5, 0.3333, 0.2345], ["C", 0.6667, 0.6667, 0.2345], ["C", 0.8333, 0.0, 0.2345], ["C", 0.6667, 0.1667, 0.2345], ["C", 0.8333, 0.5, 0.2345], ["C", 0.0, 0.8333, 0.2345], ["C", 0.0, 0.3333, 0.2345], ["H", 0.1667, 0.6667, 0.2579], ["H", 0.3333, 0.0, 0.2579], ["H", 0.1667, 0.1667, 0.2579], ["H", 0.3333, 0.5, 0.2579], ["H", 0.5, 0.8333, 0.2579], ["H", 0.5, 0.3333, 0.2579], ["H", 0.6667, 0.6667, 0.2579], ["H", 0.8333, 0.0, 0.2579], ["H", 0.6667, 0.1667, 0.2579], ["H", 0.8333, 0.5, 0.2579], ["H", 0.0, 0.8333, 0.2579], ["H", 0.0, 0.3333, 0.2579], ["O", 0.8109, 0.573, 0.7911], ["Be", 0.2413, 0.6482, 0.7947], ["Be", 0.3956, 0.9665, 0.7924], ["Be", 0.1737, 0.7868, 0.8109], ["O", 0.5351, 0.5301, 0.7837], ["O", 0.819, 0.825, 0.7926], ["O", 0.7953, 0.3043, 0.9164], ["O", 0.8321, 0.0173, 0.8288], ["Be", 0.1941, 0.7766, 0.9041], ["Be", 0.4099, 0.5417, 0.7679], ["O", 0.4668, 0.6524, 0.6831], ["O", 0.0461, 0.6603, 0.9172], ["O", 0.2046, 0.8868, 0.8829], ["O", 0.0711, 0.8295, 0.7922], ["Ca", 0.6738, 0.6756, 0.9325], ["Be", 0.5115, 0.6812, 0.715], ["O", 0.5521, 0.0032, 0.8884], ["O", 0.291, 0.7991, 0.7792], ["O", 0.1496, 0.3312, 0.9648], ["Ca", 0.4031, 0.8333, 0.6675], ["O", 0.2827, 0.2936, 0.7815], ["O", 0.6711, 0.3291, 0.9647], ["Ca", 0.2128, 0.4411, 0.7015], ["O", 0.0968, 0.3235, 0.7534], ["Be", 0.1768, 0.3719, 0.7889], ["Ca", 0.7079, 0.5258, 0.8396], ["Be", 0.0054, 0.6655, 0.9496], ["O", 0.8721, 0.9754, 0.8855], ["O", 0.6776, 0.8516, 0.9624], ["Be", 0.9729, 0.54, 0.8932], ["O", 0.1366, 0.6331, 0.8191], ["O", 0.3054, 0.9381, 0.825], ["Be", 0.0396, 0.0823, 0.7054], ["O", 0.5659, 0.0337, 0.7952], ["Be", 0.712, 0.1719, 0.7881], ["O", 0.1874, 0.6739, 0.6909], ["Be", 0.6043, 0.4098, 0.946], ["O", 0.2919, 0.5405, 0.7881], ["O", 0.848, 0.1948, 0.9652], ["O", 0.0154, 0.0484, 0.9646], ["O", 0.4125, 0.5506, 0.7347], ["Be", 0.4839, 0.0643, 0.7223], ["O", 0.176, 0.1381, 0.7318], ["O", 0.3066, 0.1336, 0.9654], ["Ca", 0.6591, 0.8947, 0.7762], ["O", 0.4172, 0.9003, 0.7157], ["Be", 0.5146, 0.1223, 0.8946], ["Be", 0.6182, 0.9689, 0.7129], ["O", 0.6629, 0.9902, 0.6809], ["Ca", 0.5259, 0.4127, 0.7177], ["O", 0.8663, 0.6747, 0.9628], ["Be", 0.7185, 0.3888, 0.8954], ["O", 0.1744, 0.8637, 0.638], ["O", 0.77, 0.3085, 0.8085], ["O", 0.0023, 0.5361, 0.6386], ["O", 0.4618, 0.9844, 0.9633], ["Be", 0.17, 0.0071, 0.65], ["Be", 0.9375, 0.2798, 0.7592], ["Be", 0.3987, 0.0775, 0.948], ["O", 0.9309, 0.9136, 0.7135], ["O", 0.3978, 0.1012, 0.9162], ["Ca", 0.1822, 0.5135, 0.9308], ["O", 0.6437, 0.8341, 0.7281], ["Be", 0.7256, 0.8277, 0.8768], ["Be", 0.1841, 0.2479, 0.7539], ["Ca", 0.8279, 0.8087, 0.6655], ["Be", 0.9243, 0.2947, 0.8969], ["Be", 0.2467, 0.7947, 0.7153], ["Be", 0.3319, 0.8095, 0.9506], ["Be", 0.297, 0.0983, 0.7434], ["Be", 0.7973, 0.4152, 0.7811], ["O", 0.1663, 0.3115, 0.6374], ["O", 0.9815, 0.1989, 0.9185], ["O", 0.6752, 0.8451, 0.6351], ["Be", 0.2861, 0.1613, 0.6977], ["O", 0.1481, 0.8439, 0.7315], ["O", 0.2922, 0.1207, 0.862], ["O", 0.0155, 0.0137, 0.6372], ["O", 0.3512, 0.657, 0.6347], ["O", 0.4678, 0.3377, 0.8276], ["O", 0.7155, 0.3676, 0.6382], ["Be", 0.6613, 0.5061, 0.7751], ["O", 0.9204, 0.629, 0.6788], ["O", 0.8695, 0.3735, 0.7546], ["O", 0.8441, 0.4961, 0.8727], ["O", 0.8358, 0.1354, 0.7772], ["O", 0.654, 0.4627, 0.9159], ["O", 0.3327, 0.6773, 0.9656], ["Be", 0.8075, 0.562, 0.7031], ["Be", 0.2739, 0.9663, 0.8555], ["Be", 0.7987, 0.8548, 0.8244], ["O", 0.7292, 0.6455, 0.7141], ["O", 0.5443, 0.0094, 0.6351], ["O", 0.8169, 0.6525, 0.633], ["Be", 0.8207, 0.3367, 0.9496], ["Ca", 0.9906, 0.4223, 0.8397], ["O", 0.3124, 0.1648, 0.6369], ["Be", 0.4443, 0.6051, 0.6518], ["O", 0.3333, 0.7768, 0.9161], ["Ca", 0.6448, 0.1273, 0.8435], ["O", 0.7306, 0.3975, 0.7061], ["O", 0.1704, 0.807, 0.9638], ["Be", 0.7215, 0.3173, 0.7361], ["O", 0.3167, 0.0391, 0.7718], ["Ca", 0.7518, 0.2363, 0.6769], ["Ca", 0.21, 0.0906, 0.8107], ["O", 0.8592, 0.2061, 0.8675], ["O", 0.4052, 0.1509, 0.7175], ["Ca", 0.7257, 0.0338, 0.9242], ["O", 0.1577, 0.0117, 0.6847], ["O", 0.0551, 0.4541, 0.8897], ["Be", 0.7733, 0.8011, 0.7229], ["Be", 0.0739, 0.9003, 0.7109], ["Be", 0.4304, 0.3829, 0.7992], ["O", 0.9772, 0.4922, 0.9638], ["Be", 0.4439, 0.2504, 0.8554], ["O", 0.8475, 0.1484, 0.6373], ["Be", 0.4819, 0.8422, 0.8982], ["O", 0.4643, 0.481, 0.6369], ["O", 0.1375, 0.0684, 0.9147], ["O", 0.648, 0.1315, 0.7268], ["Be", 0.325, 0.316, 0.651], ["Be", 0.19, 0.8646, 0.7659], ["O", 0.0647, 0.2749, 0.8128], ["O", 0.0159, 0.1863, 0.6865], ["Be", 0.1592, 0.0867, 0.9474], ["O", 0.5983, 0.7915, 0.8985], ["Be", 0.9198, 0.1452, 0.8061], ["Be", 0.0017, 0.202, 0.9523], ["Be", 0.9043, 0.7435, 0.7901], ["Be", 0.0645, 0.64, 0.6689], ["Be", 0.0063, 0.0789, 0.9047], ["Be", 0.6813, 0.9895, 0.6479], ["O", 0.5751, 0.2565, 0.8731], ["O", 0.3324, 0.3141, 0.685], ["O", 0.7339, 0.749, 0.8498], ["O", 0.6367, 0.368, 0.76], ["Be", 0.8697, 0.0756, 0.8606], ["Be", 0.2516, 0.0496, 0.896], ["Be", 0.8455, 0.5353, 0.6477], ["Be", 0.0134, 0.1723, 0.6525], ["O", 0.5268, 0.4838, 0.9634]]}, "structure_after_r2scan": {"lattice_angstrom": [[9.228, 5.328, 0.0], [-9.228, 5.328, 0.0], [0.0, 0.0, 45.64]], "sites_fractional": [["Si", 0.0039, 0.5075, 0.6019], ["Si", 0.1701, 0.8383, 0.6019], ["Si", 0.0023, 0.0014, 0.6], ["Si", 0.1676, 0.3312, 0.601], ["Si", 0.337, 0.6653, 0.5993], ["Si", 0.3333, 0.1657, 0.6005], ["Si", 0.4953, 0.4957, 0.6006], ["Si", 0.668, 0.8335, 0.599], ["Si", 0.5086, 0.0034, 0.6004], ["Si", 0.6758, 0.3396, 0.6018], ["Si", 0.8316, 0.6659, 0.5979], ["Si", 0.8375, 0.1663, 0.6009], ["C", 0.1706, 0.6707, 0.588], ["C", 0.3385, 0.0021, 0.5876], ["C", 0.168, 0.1668, 0.586], ["C", 0.3317, 0.4966, 0.586], ["C", 0.5019, 0.8344, 0.5859], ["C", 0.5032, 0.3328, 0.5882], ["C", 0.6626, 0.6642, 0.5864], ["C", 0.8361, 0.0008, 0.5861], ["C", 0.6729, 0.1714, 0.5873], ["C", 0.8378, 0.5021, 0.5857], ["C", 0.0018, 0.8348, 0.5868], ["C", 0.0025, 0.3369, 0.5887], ["Si", 0.1669, 0.6675, 0.5459], ["Si", 0.3343, 0.0002, 0.5458], ["Si", 0.1668, 0.1667, 0.5451], ["Si", 0.3327, 0.4988, 0.5451], ["Si", 0.5001, 0.8336, 0.545], ["Si", 0.5006, 0.3331, 0.5459], ["Si", 0.665, 0.6658, 0.5451], ["Si", 0.834, 0.0002, 0.5451], ["Si", 0.668, 0.1679, 0.5457], ["Si", 0.8342, 0.4997, 0.545], ["Si", 0.0007, 0.8339, 0.5454], ["Si", 0.0003, 0.3342, 0.546], ["C", 0.1667, 0.5, 0.5316], ["C", 0.3333, 0.8333, 0.5316], ["C", 0.1667, 1.0, 0.5316], ["C", 0.3333, 0.3333, 0.5316], ["C", 0.5, 0.6667, 0.5316], ["C", 0.5, 0.1667, 0.5316], ["C", 0.6667, 0.5, 0.5316], ["C", 0.8333, 0.8333, 0.5316], ["C", 0.6667, 1.0, 0.5316], ["C", 0.8333, 0.3333, 0.5316], ["C", 0.0, 0.6667, 0.5316], ["C", 0.0, 0.1667, 0.5316], ["Si", 0.1667, 0.5, 0.4901], ["Si", 0.3333, 0.8333, 0.4901], ["Si", 0.1667, 1.0, 0.4901], ["Si", 0.3333, 0.3333, 0.4901], ["Si", 0.5, 0.6667, 0.4901], ["Si", 0.5, 0.1667, 0.4901], ["Si", 0.6667, 0.5, 0.4901], ["Si", 0.8333, 0.8333, 0.4901], ["Si", 0.6667, 1.0, 0.4901], ["Si", 0.8333, 0.3333, 0.4901], ["Si", 0.0, 0.6667, 0.4901], ["Si", 0.0, 0.1667, 0.4901], ["C", 0.1667, 0.6667, 0.4763], ["C", 0.3333, 0.0, 0.4763], ["C", 0.1667, 0.1667, 0.4763], ["C", 0.3333, 0.5, 0.4763], ["C", 0.5, 0.8333, 0.4763], ["C", 0.5, 0.3333, 0.4763], ["C", 0.6667, 0.6667, 0.4763], ["C", 0.8333, 0.0, 0.4763], ["C", 0.6667, 0.1667, 0.4763], ["C", 0.8333, 0.5, 0.4763], ["C", 0.0, 0.8333, 0.4763], ["C", 0.0, 0.3333, 0.4763], ["Si", 0.1667, 0.6667, 0.4349], ["Si", 0.3333, 0.0, 0.4349], ["Si", 0.1667, 0.1667, 0.4349], ["Si", 0.3333, 0.5, 0.4349], ["Si", 0.5, 0.8333, 0.4349], ["Si", 0.5, 0.3333, 0.4349], ["Si", 0.6667, 0.6667, 0.4349], ["Si", 0.8333, 0.0, 0.4349], ["Si", 0.6667, 0.1667, 0.4349], ["Si", 0.8333, 0.5, 0.4349], ["Si", 0.0, 0.8333, 0.4349], ["Si", 0.0, 0.3333, 0.4349], ["C", 1.0, 0.5, 0.4213], ["C", 0.1667, 0.8333, 0.4213], ["C", 0.0, 0.0, 0.4213], ["C", 0.1667, 0.3333, 0.4213], ["C", 0.3333, 0.6667, 0.4213], ["C", 0.3333, 0.1667, 0.4213], ["C", 0.5, 0.5, 0.4213], ["C", 0.6667, 0.8333, 0.4213], ["C", 0.5, 1.0, 0.4213], ["C", 0.6667, 0.3333, 0.4213], ["C", 0.8333, 0.6667, 0.4213], ["C", 0.8333, 0.1667, 0.4213], ["Si", 1.0, 0.5, 0.3798], ["Si", 0.1667, 0.8333, 0.3798], ["Si", 0.0, 0.0, 0.3798], ["Si", 0.1667, 0.3333, 0.3798], ["Si", 0.3333, 0.6667, 0.3798], ["Si", 0.3333, 0.1667, 0.3798], ["Si", 0.5, 0.5, 0.3798], ["Si", 0.6667, 0.8333, 0.3798], ["Si", 0.5, 1.0, 0.3798], ["Si", 0.6667, 0.3333, 0.3798], ["Si", 0.8333, 0.6667, 0.3798], ["Si", 0.8333, 0.1667, 0.3798], ["C", 0.1667, 0.6667, 0.366], ["C", 0.3333, 0.0, 0.366], ["C", 0.1667, 0.1667, 0.366], ["C", 0.3333, 0.5, 0.366], ["C", 0.5, 0.8333, 0.366], ["C", 0.5, 0.3333, 0.366], ["C", 0.6667, 0.6667, 0.366], ["C", 0.8333, 0.0, 0.366], ["C", 0.6667, 0.1667, 0.366], ["C", 0.8333, 0.5, 0.366], ["C", 0.0, 0.8333, 0.366], ["C", 0.0, 0.3333, 0.366], ["H", 0.1667, 0.6667, 0.3425], ["H", 0.3333, 0.0, 0.3425], ["H", 0.1667, 0.1667, 0.3425], ["H", 0.3333, 0.5, 0.3425], ["H", 0.5, 0.8333, 0.3425], ["H", 0.5, 0.3333, 0.3425], ["H", 0.6667, 0.6667, 0.3425], ["H", 0.8333, 0.0, 0.3425], ["H", 0.6667, 0.1667, 0.3425], ["H", 0.8333, 0.5, 0.3425], ["H", 0.0, 0.8333, 0.3425], ["H", 0.0, 0.3333, 0.3425], ["Si", 0.9933, 0.4954, 0.0006], ["Si", 0.1633, 0.8265, 0.9998], ["Si", 0.9977, 0.0057, 0.0003], ["Si", 0.1635, 0.3339, 0.0001], ["Si", 0.3313, 0.6644, 0.0006], ["Si", 0.324, 0.1592, 0.0015], ["Si", 0.5021, 0.4958, 0.9988], ["Si", 0.6661, 0.8354, 0.9979], ["Si", 0.4914, 0.9942, 0.9997], ["Si", 0.6629, 0.3306, 0.0013], ["Si", 0.8354, 0.6671, 0.9987], ["Si", 0.8305, 0.1681, 0.0016], ["C", 0.162, 0.6614, 0.0143], ["C", 0.3281, 0.995, 0.0142], ["C", 0.1646, 0.1683, 0.0146], ["C", 0.3346, 0.4982, 0.0125], ["C", 0.4986, 0.8326, 0.0133], ["C", 0.4946, 0.3272, 0.0136], ["C", 0.667, 0.667, 0.0121], ["C", 0.8304, 0.0005, 0.0137], ["C", 0.6606, 0.1622, 0.0134], ["C", 0.8293, 0.4987, 0.0143], ["C", 0.0001, 0.8362, 0.0124], ["C", 0.9977, 0.3331, 0.0147], ["Si", 0.1655, 0.6655, 0.0553], ["Si", 0.3322, 0.9985, 0.0554], ["Si", 0.1663, 0.1671, 0.0555], ["Si", 0.3338, 0.4995, 0.0546], ["Si", 0.5002, 0.8335, 0.0548], ["Si", 0.4989, 0.3323, 0.0552], ["Si", 0.6669, 0.6669, 0.0542], ["Si", 0.8327, 0.9998, 0.0551], ["Si", 0.6652, 0.1652, 0.0552], ["Si", 0.8327, 0.5001, 0.0553], ["Si", 0.0001, 0.834, 0.0546], ["Si", 1.0, 0.3337, 0.0556], ["C", 0.1667, 0.5, 0.0688], ["C", 0.3333, 0.8333, 0.0688], ["C", 0.1667, 1.0, 0.0688], ["C", 0.3333, 0.3333, 0.0688], ["C", 0.5, 0.6667, 0.0688], ["C", 0.5, 0.1667, 0.0688], ["C", 0.6667, 0.5, 0.0688], ["C", 0.8333, 0.8333, 0.0688], ["C", 0.6667, 1.0, 0.0688], ["C", 0.8333, 0.3333, 0.0688], ["C", 0.0, 0.6667, 0.0688], ["C", 0.0, 0.1667, 0.0688], ["Si", 0.1667, 0.5, 0.1103], ["Si", 0.3333, 0.8333, 0.1103], ["Si", 0.1667, 1.0, 0.1103], ["Si", 0.3333, 0.3333, 0.1103], ["Si", 0.5, 0.6667, 0.1103], ["Si", 0.5, 0.1667, 0.1103], ["Si", 0.6667, 0.5, 0.1103], ["Si", 0.8333, 0.8333, 0.1103], ["Si", 0.6667, 1.0, 0.1103], ["Si", 0.8333, 0.3333, 0.1103], ["Si", 0.0, 0.6667, 0.1103], ["Si", 0.0, 0.1667, 0.1103], ["C", 0.1667, 0.6667, 0.1242], ["C", 0.3333, 0.0, 0.1242], ["C", 0.1667, 0.1667, 0.1242], ["C", 0.3333, 0.5, 0.1242], ["C", 0.5, 0.8333, 0.1242], ["C", 0.5, 0.3333, 0.1242], ["C", 0.6667, 0.6667, 0.1242], ["C", 0.8333, 0.0, 0.1242], ["C", 0.6667, 0.1667, 0.1242], ["C", 0.8333, 0.5, 0.1242], ["C", 0.0, 0.8333, 0.1242], ["C", 0.0, 0.3333, 0.1242], ["Si", 0.1667, 0.6667, 0.1655], ["Si", 0.3333, 0.0, 0.1655], ["Si", 0.1667, 0.1667, 0.1655], ["Si", 0.3333, 0.5, 0.1655], ["Si", 0.5, 0.8333, 0.1655], ["Si", 0.5, 0.3333, 0.1655], ["Si", 0.6667, 0.6667, 0.1655], ["Si", 0.8333, 0.0, 0.1655], ["Si", 0.6667, 0.1667, 0.1655], ["Si", 0.8333, 0.5, 0.1655], ["Si", 0.0, 0.8333, 0.1655], ["Si", 0.0, 0.3333, 0.1655], ["C", 1.0, 0.5, 0.1792], ["C", 0.1667, 0.8333, 0.1792], ["C", 0.0, 0.0, 0.1792], ["C", 0.1667, 0.3333, 0.1792], ["C", 0.3333, 0.6667, 0.1792], ["C", 0.3333, 0.1667, 0.1792], ["C", 0.5, 0.5, 0.1792], ["C", 0.6667, 0.8333, 0.1792], ["C", 0.5, 1.0, 0.1792], ["C", 0.6667, 0.3333, 0.1792], ["C", 0.8333, 0.6667, 0.1792], ["C", 0.8333, 0.1667, 0.1792], ["Si", 1.0, 0.5, 0.2207], ["Si", 0.1667, 0.8333, 0.2207], ["Si", 0.0, 0.0, 0.2207], ["Si", 0.1667, 0.3333, 0.2207], ["Si", 0.3333, 0.6667, 0.2207], ["Si", 0.3333, 0.1667, 0.2207], ["Si", 0.5, 0.5, 0.2207], ["Si", 0.6667, 0.8333, 0.2207], ["Si", 0.5, 1.0, 0.2207], ["Si", 0.6667, 0.3333, 0.2207], ["Si", 0.8333, 0.6667, 0.2207], ["Si", 0.8333, 0.1667, 0.2207], ["C", 0.1667, 0.6667, 0.2345], ["C", 0.3333, 0.0, 0.2345], ["C", 0.1667, 0.1667, 0.2345], ["C", 0.3333, 0.5, 0.2345], ["C", 0.5, 0.8333, 0.2345], ["C", 0.5, 0.3333, 0.2345], ["C", 0.6667, 0.6667, 0.2345], ["C", 0.8333, 0.0, 0.2345], ["C", 0.6667, 0.1667, 0.2345], ["C", 0.8333, 0.5, 0.2345], ["C", 0.0, 0.8333, 0.2345], ["C", 0.0, 0.3333, 0.2345], ["H", 0.1667, 0.6667, 0.2579], ["H", 0.3333, 0.0, 0.2579], ["H", 0.1667, 0.1667, 0.2579], ["H", 0.3333, 0.5, 0.2579], ["H", 0.5, 0.8333, 0.2579], ["H", 0.5, 0.3333, 0.2579], ["H", 0.6667, 0.6667, 0.2579], ["H", 0.8333, 0.0, 0.2579], ["H", 0.6667, 0.1667, 0.2579], ["H", 0.8333, 0.5, 0.2579], ["H", 0.0, 0.8333, 0.2579], ["H", 0.0, 0.3333, 0.2579], ["O", 0.79, 0.5525, 0.7929], ["Be", 0.2188, 0.6273, 0.7949], ["Be", 0.3747, 0.9453, 0.7923], ["Be", 0.1541, 0.7679, 0.8104], ["O", 0.5145, 0.5119, 0.7833], ["O", 0.7975, 0.8049, 0.7942], ["O", 0.7828, 0.2954, 0.9168], ["O", 0.811, 0.0003, 0.8299], ["Be", 0.175, 0.7649, 0.9046], ["Be", 0.3914, 0.5284, 0.7679], ["O", 0.4586, 0.6452, 0.6831], ["O", 0.028, 0.6471, 0.9173], ["O", 0.1818, 0.8709, 0.8828], ["O", 0.05, 0.8115, 0.7922], ["Ca", 0.6714, 0.6731, 0.933], ["Be", 0.5004, 0.6765, 0.715], ["O", 0.5346, 0.9906, 0.8886], ["O", 0.2665, 0.7782, 0.7796], ["O", 0.1426, 0.3264, 0.9643], ["Ca", 0.3924, 0.8262, 0.6677], ["O", 0.2631, 0.2742, 0.7821], ["O", 0.6665, 0.327, 0.9649], ["Ca", 0.2066, 0.4331, 0.6999], ["O", 0.0768, 0.3032, 0.7545], ["Be", 0.1551, 0.3523, 0.7892], ["Ca", 0.6865, 0.5115, 0.8416], ["Be", 0.9933, 0.6536, 0.95], ["O", 0.852, 0.9591, 0.8865], ["O", 0.6747, 0.8485, 0.9626], ["Be", 0.957, 0.525, 0.8937], ["O", 0.1158, 0.6145, 0.8194], ["O", 0.2849, 0.9196, 0.825], ["Be", 0.0335, 0.0748, 0.7054], ["O", 0.5443, 0.0099, 0.7954], ["Be", 0.6903, 0.1489, 0.7882], ["O", 0.1729, 0.6495, 0.6909], ["Be", 0.5984, 0.4069, 0.9465], ["O", 0.2715, 0.5214, 0.7883], ["O", 0.8411, 0.1909, 0.9654], ["O", 0.0088, 0.0446, 0.9647], ["O", 0.4007, 0.5468, 0.7349], ["Be", 0.4673, 0.0422, 0.7229], ["O", 0.167, 0.1274, 0.7317], ["O", 0.2991, 0.1289, 0.9651], ["Ca", 0.6392, 0.8732, 0.7767], ["O", 0.3899, 0.8809, 0.7154], ["Be", 0.4972, 0.1098, 0.8947], ["Be", 0.6359, 0.9712, 0.7132], ["O", 0.6615, 0.9853, 0.6809], ["Ca", 0.515, 0.4041, 0.7191], ["O", 0.8586, 0.6685, 0.963], ["Be", 0.7049, 0.3772, 0.896], ["O", 0.1745, 0.8621, 0.6376], ["O", 0.7468, 0.2843, 0.8088], ["O", 0.9954, 0.5272, 0.6381], ["O", 0.4578, 0.9808, 0.9628], ["Be", 0.168, 0.0022, 0.6498], ["Be", 0.9178, 0.2597, 0.7599], ["Be", 0.3868, 0.0679, 0.9479], ["O", 0.9227, 0.9048, 0.7125], ["O", 0.3792, 0.0858, 0.916], ["Ca", 0.1728, 0.5062, 0.9309], ["O", 0.6401, 0.8279, 0.7277], ["Be", 0.7031, 0.8135, 0.8779], ["Be", 0.166, 0.2303, 0.7543], ["Ca", 0.8244, 0.8063, 0.6647], ["Be", 0.9102, 0.2811, 0.8975], ["Be", 0.2248, 0.7712, 0.7152], ["Be", 0.3197, 0.8017, 0.9507], ["Be", 0.2884, 0.0899, 0.7438], ["Be", 0.7755, 0.3938, 0.7819], ["O", 0.1641, 0.3094, 0.6375], ["O", 0.9654, 0.1857, 0.9188], ["O", 0.6728, 0.842, 0.6349], ["Be", 0.2806, 0.1512, 0.6976], ["O", 0.1232, 0.818, 0.7312], ["O", 0.2757, 0.1046, 0.8618], ["O", 0.0127, 0.0105, 0.6369], ["O", 0.3491, 0.655, 0.6346], ["O", 0.4494, 0.3256, 0.8283], ["O", 0.707, 0.3649, 0.6374], ["Be", 0.6417, 0.4866, 0.7765], ["O", 0.907, 0.608, 0.6789], ["O", 0.851, 0.3546, 0.7556], ["O", 0.8293, 0.4823, 0.8729], ["O", 0.815, 0.1137, 0.7777], ["O", 0.6415, 0.454, 0.9158], ["O", 0.3271, 0.6723, 0.9653], ["Be", 0.795, 0.546, 0.7034], ["Be", 0.2541, 0.949, 0.8556], ["Be", 0.7772, 0.8379, 0.8258], ["O", 0.7219, 0.6338, 0.7147], ["O", 0.5412, 0.0082, 0.6358], ["O", 0.8172, 0.6513, 0.633], ["Be", 0.8115, 0.3291, 0.95], ["Ca", 0.9702, 0.4049, 0.8403], ["O", 0.3109, 0.1615, 0.6367], ["Be", 0.4402, 0.6012, 0.6516], ["O", 0.315, 0.7662, 0.9162], ["Ca", 0.6244, 0.1087, 0.8438], ["O", 0.7129, 0.3803, 0.7066], ["O", 0.1653, 0.8028, 0.9635], ["Be", 0.7063, 0.3007, 0.7365], ["O", 0.2962, 0.0191, 0.7716], ["Ca", 0.7154, 0.2222, 0.6741], ["Ca", 0.19, 0.0702, 0.8106], ["O", 0.841, 0.1911, 0.8682], ["O", 0.3971, 0.1393, 0.7182], ["Ca", 0.7073, 0.0232, 0.9261], ["O", 0.1536, 0.002, 0.6847], ["O", 0.0405, 0.4406, 0.8901], ["Be", 0.7671, 0.7899, 0.7226], ["Be", 0.064, 0.8882, 0.7104], ["Be", 0.4092, 0.3676, 0.7997], ["O", 0.9723, 0.4885, 0.964], ["Be", 0.4262, 0.2363, 0.8557], ["O", 0.8427, 0.1455, 0.6373], ["Be", 0.4637, 0.8304, 0.8987], ["O", 0.4618, 0.478, 0.6368], ["O", 0.1225, 0.0581, 0.9147], ["O", 0.6334, 0.1116, 0.7274], ["Be", 0.3228, 0.3106, 0.651], ["Be", 0.1675, 0.8448, 0.7653], ["O", 0.0429, 0.2578, 0.8133], ["O", 0.015, 0.1811, 0.6864], ["Be", 0.1509, 0.0815, 0.9473], ["O", 0.5781, 0.7785, 0.8998], ["Be", 0.8982, 0.1267, 0.8068], ["Be", 0.9924, 0.1946, 0.9526], ["Be", 0.8829, 0.7232, 0.7912], ["Be", 0.0493, 0.6143, 0.6696], ["Be", 0.9877, 0.064, 0.9054], ["Be", 0.6799, 0.9857, 0.6478], ["O", 0.5585, 0.2443, 0.8733], ["O", 0.3287, 0.3053, 0.6851], ["O", 0.7088, 0.7327, 0.8511], ["O", 0.6199, 0.3512, 0.7607], ["Be", 0.8503, 0.0598, 0.8616], ["Be", 0.2329, 0.0347, 0.8959], ["Be", 0.839, 0.5291, 0.647], ["Be", 0.0108, 0.1695, 0.6525], ["O", 0.5224, 0.4822, 0.9634]]}, "definitions": "The barrier for holes is the channel's valence edge less the insulator's, and that for electrons is the insulator's conduction edge less the channel's. By our own rule, the glass's valence edge passes over one filled level for every 20 anions, which in oxides usually puts it 0.2 to 0.7 eV under the highest, and with nitrogen can put it further. Its conduction edge passes over up to as many empty levels that are spread over fewer than ten atoms.", "run_times": ["r²SCAN and HSE06 on the channel's crystal (8 atoms): 8 s on 16 vCPUs (Intel Xeon).", "melt, quench and vibrations of the glass with PET-MAD, 6 runs (140 atoms): 3,259 to 3,613 s each on 4 vCPUs (AMD EPYC).", "r²SCAN relaxation of the glass in the DFT code, 6 runs (140 atoms): 120 to 426 s each on 16 vCPUs (AMD EPYC, Intel Xeon).", "levels of the glass in the DFT code, once with HSE06 and twice with dielectric-dependent PBE0, 6 runs (140 atoms): 151 to 317 s each on 16 vCPUs (AMD EPYC, Intel Xeon).", "melt and quench of the insulator on the channel with PET-MAD, 10 runs (310 atoms): 1,096 to 2,112 s each on 16 vCPUs (AMD EPYC, Intel Xeon).", "r²SCAN relaxation of the stack in the DFT code, 10 runs (406 atoms): 136 to 424 s each on 16 vCPUs (AMD EPYC, Intel Xeon)."]}